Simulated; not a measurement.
{"formula": "KYTe2", "space_group": "R-3m", "property": "refractive index and optical absorption", "method": {"name": "r²SCAN with spin–orbit coupling, by independent particles, with the shift that would give HSE06's gap without the coupling, and without excitons, local fields or phonons", "program": "dft", "known_error": "In our tests it missed 15 measured gaps of compounds of Tl, Pb or Bi by 0.4 eV on average, mostly too low, and eight refractive indices were 4% too high."}, "notes": ["Each transition is smeared by 0.1 eV, which limits how well an onset is placed.", "The onsets share the error of HSE06's gap. In our tests on 150 semiconductors to which it gave 1 to 4 eV, HSE06 missed the measured gap by 0.3 eV on average, and was up to about 1 eV too narrow in ionic ones.", "The remaining notes are on the crystal's structure and ground state.", "The gap in r²SCAN+rVV10 is typically 20 to 30% too narrow, by our tests.", "With spin–orbit coupling a gap in r²SCAN+rVV10 is usually too narrow, so it needn't be nearer the real one than the gap without."], "structure": {"cell": {"a": 4.464, "c": 24.301}, "sites": [["K", "3a", 0, 0, 0], ["Y", "3b", 0, 0, 0.5], ["Te", "6c", 0, 0, 0.2373]], "relaxed_in": "r²SCAN+rVV10", "starting_structure": "a calculated one from the Materials Project"}, "values": {"refractive_index_at_long_wavelengths": 2.45, "electronic_permittivity": 6.01, "refractive_index_at_589_nm": 2.73, "refractive_index_at_589_nm_by_polarisation": {"across c": 2.82, "along c": 2.53}, "birefringence_at_long_wavelengths": 0.159, "birefringence_at_589_nm": 0.283, "abbe_number": null, "onset_of_direct_absorption_at_1_per_μm_eV": 2.73, "onset_above_band_gap_eV": 1.04, "onset_of_direct_absorption_at_10_per_μm_eV": 2.88, "direct_absorption_at_589_nm_per_μm": 0, "efficiency_of_an_ideal_solar_cell_0.5_μm_thick_by_direct_absorption_percent": 4.4}, "ground_state": {"method": "r²SCAN+rVV10", "program": "dft", "energy_above_hull_meV_per_atom": 0, "magnetic_order": "none"}, "notes_on_the_results": {"notes": ["Every transition is moved up by 0.47 eV, which without the coupling would make the least direct gap 3.02 eV, as in HSE06. The coupling narrows r²SCAN's least direct gap by 0.30 eV, to 2.26 eV, which the shift makes 2.73 eV. It narrows r²SCAN's band gap by 0.29 eV, and the same change turns the 1.97 eV in HSE06 into 1.69 eV.", "Some polarisation reaches 1 per μm at 2.73 eV, and at 2.81 eV all of them do, a spread of 0.09 eV. By axis, it is first reached at 2.73 eV across c and 2.81 eV along c.", "Up to 10 eV, the mean ε₂, smoothed, has peaks of 7.5 at 3.3 eV, 7.8 at 5.2 eV and 7.9 at 6.2 eV.", "The mean index rises by 0.3429 from 656 to 486 nm, for an Abbe number of 5.0, which doesn't count, since the crystal absorbs at or near those wavelengths.", "Sunlight (AM1.5G) offers 22.8 mA/cm² above the band gap of 1.69 eV, of which a film 500 nm thick on a mirror, with no reflection at its front, absorbs 3.6 by direct transitions. With only the radiative loss of a perfect absorber with that gap, a film's efficiency would be 4.4%. With so indirect a gap a real film also absorbs with a phonon's help, as silicon does, and could be far more efficient.", "Without the coupling, by the same functional and shift, absorption would reach 1 per μm at 3.02 eV, which is 1.05 eV above its band gap of 1.97 eV; the index at 589 nm would be 2.70; a film's efficiency would be 2.6%."]}, "run_times": {"this_property": ["r²SCAN single point, 2 runs (4 atoms): 4 s (64 k-points) and 6 s (338 k-points) on 4 vCPUs (AMD EPYC).", "r²SCAN single point with band energies, 2 runs (4 atoms, 64 k-points): 4 s (bands at 8 k-points) and 5 s (bands at 51 k-points) on 4 vCPUs (AMD EPYC).", "HSE06 single point with band energies (4 atoms, 64 k-points, bands at 2 k-points): 10 s on 16 vCPUs (AMD EPYC).", "r²SCAN+SOC single point with band energies (4 atoms, 64 k-points, with a search for the band edges over many further k-points): 6 s on 16 vCPUs (AMD EPYC).", "r²SCAN+SOC single point with independent-particle optics (4 atoms, 108 k-points, 13,500-point k-mesh for the optics, 60 empty bands): 12 min on 16 vCPUs (AMD EPYC).", "r²SCAN single point with independent-particle optics (4 atoms, 108 k-points, 13,500-point k-mesh for the optics, 30 empty bands): 56 s on 16 vCPUs (AMD EPYC).", "r²SCAN single point with independent-particle optics (4 atoms, 196 k-points, 30 empty bands): 2.0 min on 4 vCPUs (AMD EPYC).", "Together these used 3.7 vCPU-hours."]}}